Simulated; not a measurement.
{"formula": "Ca10Ge6F", "space_group": "I-42m", "property": "band gap", "method": {"name": "HSE06, without phonons or spin–orbit coupling", "program": "dft", "known_error": "In our tests HSE06 left no gap in two magnets that are measured to have one of about 1 eV or more."}, "notes": ["The calculation keeps the crystal's symmetry, so it could miss a gap that needs orbitals or charges to order, or atoms to pair."], "caution": "Some of these results are doubtful; see the notes after them.", "values": {"band_gap_eV": 0.0}, "structure": {"cell": {"a": 7.721, "c": 14.531}, "sites": [["Ca", "4d", 0, 0.5, 0.25], ["Ca", "8i", 0.1665, 0.1665, 0.1017], ["Ca", "8i", 0.1791, 0.1791, 0.3896], ["Ge", "4c", 0, 0.5, 0], ["Ge", "8i", 0.1172, 0.1172, 0.7466], ["F", "2a", 0, 0, 0]], "relaxed_in": "r²SCAN", "starting_structure": "a calculated one from the Materials Project"}, "ground_state": {"method": "r²SCAN", "program": "dft", "energy_above_hull_meV_per_atom": 3, "band_gap_eV": 0.0, "magnetic_order": "ferromagnetic", "kind_of_order_is_decided_in_this_method": false}, "notes_on_the_results": {"notes": ["It isn't counted as a half-metal in HSE06: the majority spin has a gap of 0.13 eV, but the Fermi level lies at or beyond its lower edge.", "HSE06's run for the gap ends with other moments than the ground state's: the net moment per formula unit goes from 0.70 to 1.00 μB.", "The remaining notes are on the crystal's structure and ground state.", "The magnetic order is undecided, since no order with opposed spins was tried. DFT often gives a metal weak moments that the real one lacks, so this one's may not be real."]}, "run_times": {"this_property": ["HSE06 single point with band energies (17 atoms, 32 k-points, bands at 8 k-points, spin-polarised): 2.0 min on 16 vCPUs (AMD EPYC)."]}}